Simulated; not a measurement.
{"formula": "YbRu2Si2", "space_group": "I4/mmm", "property": "phonon-limited electrical resistivity", "method": {"name": "An attempt at harmonic phonons and their coupling to each spin's electrons by linear response in PBEsol, without spin–orbit coupling", "program": "dft", "known_error": "It leaves out magnons and disorder of the spins, and in our tests it gave 0.24 to 0.79 times the measured resistivities of seven magnets that are ordered at 300 K, and Fe's current a polarisation of 21%, against 77% measured in a film (arXiv:2412.20531), but no crystal in those tests has f electrons among its bands."}, "notes": ["It's in PBEsol since we don't run r²SCAN's linear response on magnets.", "The remaining notes are on the crystal's structure and ground state.", "r²SCAN binds trivalent Yb too weakly, by about 0.6 eV for each Yb atom beyond its usual error, and divalent YbCl₂ by 0.4, in our tests against measurement. It also puts Yb's filled 4f levels too high, which narrows the gap of a compound of divalent Yb or closes it."], "caution": "The crystal's structure or ground state is in some doubt; see the notes after the results.", "structure": {"cell": {"a": 4.167, "c": 9.524}, "sites": [["Yb", "2a", 0, 0, 0], ["Ru", "4d", 0, 0.5, 0.25], ["Si", "4e", 0, 0, 0.3664]], "relaxed_in": "r²SCAN", "starting_structure": "a calculated one from the Materials Project"}, "values": {"resistivity_300K_microohm_cm": null}, "ground_state": {"method": "r²SCAN", "program": "dft", "energy_above_hull_meV_per_atom": 0, "magnetic_order": "antiferromagnetic"}, "notes_on_the_results": {"notes": ["No value is given. PBEsol loses its moments, so the response would be of another state than the ground state's. Either state may be the real one. PBEsol treats the f electrons of Yb as ordinary band electrons, which is wrong where they are nearly localised. Semilocal functionals put Yb's filled 4f levels too high, which makes metals of some of its compounds that are really insulators, and this may be one.", "The remaining notes are on the crystal's structure and ground state.", "DFT often gives a metal weak moments that the real one lacks, so this one's may not be real.", "Spin–orbit coupling takes the ground state's density of states at the Fermi level from 1.16 to 1.77 per eV per atom. So large a change may come from a sharp peak, and is then unreliable.", "Spin–orbit coupling takes the ground state's largest spin moment from 0.36 to 0.24 μB."]}, "run_times": {"this_property": ["PBEsol single point, 2 runs (10 atoms): 6 s (64 k-points, spin-polarised) and 14 s (576 k-points) on 4 vCPUs (AMD EPYC).", "PBEsol single point (10 atoms, 576 k-points, spin-polarised): 7 s on 16 vCPUs (AMD EPYC).", "PBEsol relaxation (10 atoms, 240 k-points, 5 steps): 13 s on 16 vCPUs (AMD EPYC).", "Together these used 6.7 vCPU-minutes."]}}